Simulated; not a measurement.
{"material": "amorphous Be₂Ta₂O₇ on 4H-SiC", "family": "amorphous insulators on GaN and silicon carbide", "design": {"channel": "4H-SiC", "host": "Be", "guest": "Ta", "share": 0.5, "nitrogen": 0}, "what": "one periodic stack of amorphous Be₂Ta₂O₇ and 4H-SiC(0001), with two interfaces", "formula": "Be20Ta20C120H24O82Si120", "method": "Quenched from the melt with the learned potential PET-MAD, and partly relaxed in r²SCAN with the channel's inner planes held. The barriers use this stack's line-up, HSE06 edges for the channel, and dielectric-dependent PBE0 edges for the vibrating glass. The channel is two mirrored halves, whose backs are capped with hydrogen and face each other across a gap.", "check_against_measurements": {"summary": "Barriers for holes were compared with 18 photoemission values from three groups, mostly of simple oxides on GaN. A change of insulator within one group's values was 0.63 eV off, against 1.03 eV for predicting no change, but among the metal oxides alone it was hardly better than predicting no change. Barriers for electrons failed the same check (1.6 eV off, no better than no change), and oxynitrides, the interface's own dipole and the other properties are unchecked.", "properties": {"barrier for holes": {"bar": "missed, with an error in a change of 0.63 eV, where 0.5 was allowed and predicting no change gives 1.03", "least_change_taken_as_resolved": "0.65 eV"}}, "failed": {"barrier for electrons": "an error in a change of 1.63 eV, against a bar of 0.50 and 1.60 for predicting no change"}}, "known_limit": "Against 12 measured cases on GaN and SiC, ten of this method's conduction edges were within about 0.8 eV, as often high as low. MgO's was about 3 eV too low, and that of an oxide of Al and Ti 1.5 eV too high. So a change in the barrier for electrons between insulators was no better than predicting none.", "caveats": ["By our own rule, a cell is partly crystallised if its cations' strongest Bragg peak is over half a perfect crystal's. Glassy ones have 0.15 to 0.4 of it, and some lie between.", "The hybrid's gaps of these glasses can miss those of real films by about 2 eV either way. Silica's is 9.9 eV against a measured 8.9 (Afanas'ev and Stesmans, 2000), and MgO's barriers on GaN are 2.3 eV for holes and 0.1 for electrons, against a measured 1.2 and 2.8 (Supardan and colleagues, 2019)."], "quench_ps": 13.8, "partly_crystallised": false, "strongest_bragg_peak_of_the_cations": 0.181, "barriers_ev": {"electrons": 0.022, "holes": 3.039}, "r2scan_gap_at_one_k_point_ev": 2.328, "largest_force_left_ev_angstrom": 0.101, "structure_from_learned_potential": {"lattice_angstrom": [[9.228, 5.328, 0.0], [-9.228, 5.328, 0.0], [0.0, 0.0, 44.934]], "sites_fractional": [["Si", 0.0033, 0.5016, 0.61], ["Si", 0.1713, 0.8316, 0.6119], ["Si", 0.0026, 0.003, 0.6108], ["Si", 0.1682, 0.3352, 0.6084], ["Si", 0.3333, 0.6679, 0.609], ["Si", 0.3355, 0.1697, 0.6117], ["Si", 0.5017, 0.5013, 0.6092], ["Si", 0.6646, 0.8311, 0.61], ["Si", 0.5025, 0.0033, 0.61], ["Si", 0.6665, 0.3349, 0.6089], ["Si", 0.8332, 0.6669, 0.6096], ["Si", 0.8383, 0.1667, 0.6102], ["C", 0.1676, 0.6663, 0.5951], ["C", 0.3348, 0.002, 0.5971], ["C", 0.1686, 0.1675, 0.5958], ["C", 0.3357, 0.5022, 0.5956], ["C", 0.5004, 0.8354, 0.5959], ["C", 0.5002, 0.3344, 0.5955], ["C", 0.6678, 0.6674, 0.5952], ["C", 0.8333, 0.9979, 0.5963], ["C", 0.6703, 0.1686, 0.5966], ["C", 0.8354, 0.5009, 0.596], ["C", 0.003, 0.8348, 0.5978], ["C", 0.0007, 0.3346, 0.5954], ["Si", 0.1668, 0.6666, 0.5538], ["Si", 0.3332, 0.0002, 0.5547], ["Si", 0.167, 0.1664, 0.5541], ["Si", 0.3337, 0.5004, 0.5537], ["Si", 0.4998, 0.8339, 0.5539], ["Si", 0.4996, 0.3333, 0.5539], ["Si", 0.667, 0.6669, 0.5537], ["Si", 0.8333, 0.9994, 0.5542], ["Si", 0.6674, 0.1669, 0.5541], ["Si", 0.8339, 0.5002, 0.5539], ["Si", 0.0008, 0.8338, 0.5548], ["Si", 0.9999, 0.3336, 0.5538], ["C", 0.1667, 0.5, 0.54], ["C", 0.3333, 0.8333, 0.54], ["C", 0.1667, 1.0, 0.54], ["C", 0.3333, 0.3333, 0.54], ["C", 0.5, 0.6667, 0.54], ["C", 0.5, 0.1667, 0.54], ["C", 0.6667, 0.5, 0.54], ["C", 0.8333, 0.8333, 0.54], ["C", 0.6667, 1.0, 0.54], ["C", 0.8333, 0.3333, 0.54], ["C", 0.0, 0.6667, 0.54], ["C", 0.0, 0.1667, 0.54], ["Si", 0.1667, 0.5, 0.4978], ["Si", 0.3333, 0.8333, 0.4978], ["Si", 0.1667, 1.0, 0.4978], ["Si", 0.3333, 0.3333, 0.4978], ["Si", 0.5, 0.6667, 0.4978], ["Si", 0.5, 0.1667, 0.4978], ["Si", 0.6667, 0.5, 0.4978], ["Si", 0.8333, 0.8333, 0.4978], ["Si", 0.6667, 1.0, 0.4978], ["Si", 0.8333, 0.3333, 0.4978], ["Si", 0.0, 0.6667, 0.4978], ["Si", 0.0, 0.1667, 0.4978], ["C", 0.1667, 0.6667, 0.4838], ["C", 0.3333, 0.0, 0.4838], ["C", 0.1667, 0.1667, 0.4838], ["C", 0.3333, 0.5, 0.4838], ["C", 0.5, 0.8333, 0.4838], ["C", 0.5, 0.3333, 0.4838], ["C", 0.6667, 0.6667, 0.4838], ["C", 0.8333, 0.0, 0.4838], ["C", 0.6667, 0.1667, 0.4838], ["C", 0.8333, 0.5, 0.4838], ["C", 0.0, 0.8333, 0.4838], ["C", 0.0, 0.3333, 0.4838], ["Si", 0.1667, 0.6667, 0.4418], ["Si", 0.3333, 0.0, 0.4418], ["Si", 0.1667, 0.1667, 0.4418], ["Si", 0.3333, 0.5, 0.4418], ["Si", 0.5, 0.8333, 0.4418], ["Si", 0.5, 0.3333, 0.4418], ["Si", 0.6667, 0.6667, 0.4418], ["Si", 0.8333, 0.0, 0.4418], ["Si", 0.6667, 0.1667, 0.4418], ["Si", 0.8333, 0.5, 0.4418], ["Si", 0.0, 0.8333, 0.4418], ["Si", 0.0, 0.3333, 0.4418], ["C", 1.0, 0.5, 0.4279], ["C", 0.1667, 0.8333, 0.4279], ["C", 0.0, 0.0, 0.4279], ["C", 0.1667, 0.3333, 0.4279], ["C", 0.3333, 0.6667, 0.4279], ["C", 0.3333, 0.1667, 0.4279], ["C", 0.5, 0.5, 0.4279], ["C", 0.6667, 0.8333, 0.4279], ["C", 0.5, 1.0, 0.4279], ["C", 0.6667, 0.3333, 0.4279], ["C", 0.8333, 0.6667, 0.4279], ["C", 0.8333, 0.1667, 0.4279], ["Si", 1.0, 0.5, 0.3857], ["Si", 0.1667, 0.8333, 0.3857], ["Si", 0.0, 0.0, 0.3857], ["Si", 0.1667, 0.3333, 0.3857], ["Si", 0.3333, 0.6667, 0.3857], ["Si", 0.3333, 0.1667, 0.3857], ["Si", 0.5, 0.5, 0.3857], ["Si", 0.6667, 0.8333, 0.3857], ["Si", 0.5, 1.0, 0.3857], ["Si", 0.6667, 0.3333, 0.3857], ["Si", 0.8333, 0.6667, 0.3857], ["Si", 0.8333, 0.1667, 0.3857], ["C", 0.1667, 0.6667, 0.3717], ["C", 0.3333, 0.0, 0.3717], ["C", 0.1667, 0.1667, 0.3717], ["C", 0.3333, 0.5, 0.3717], ["C", 0.5, 0.8333, 0.3717], ["C", 0.5, 0.3333, 0.3717], ["C", 0.6667, 0.6667, 0.3717], ["C", 0.8333, 0.0, 0.3717], ["C", 0.6667, 0.1667, 0.3717], ["C", 0.8333, 0.5, 0.3717], ["C", 0.0, 0.8333, 0.3717], ["C", 0.0, 0.3333, 0.3717], ["H", 0.1667, 0.6667, 0.3479], ["H", 0.3333, 0.0, 0.3479], ["H", 0.1667, 0.1667, 0.3479], ["H", 0.3333, 0.5, 0.3479], ["H", 0.5, 0.8333, 0.3479], ["H", 0.5, 0.3333, 0.3479], ["H", 0.6667, 0.6667, 0.3479], ["H", 0.8333, 0.0, 0.3479], ["H", 0.6667, 0.1667, 0.3479], ["H", 0.8333, 0.5, 0.3479], ["H", 0.0, 0.8333, 0.3479], ["H", 0.0, 0.3333, 0.3479], ["Si", 0.9984, 0.503, 0.002], ["Si", 0.169, 0.8335, 0.0004], ["Si", 0.9999, 0.0034, 0.0011], ["Si", 0.1627, 0.3324, 0.9991], ["Si", 0.3334, 0.6682, 0.9989], ["Si", 0.3303, 0.1642, 0.9994], ["Si", 0.4962, 0.5011, 0.9999], ["Si", 0.667, 0.8416, 0.9986], ["Si", 0.4996, 0.0044, 0.0011], ["Si", 0.6703, 0.3418, 0.9986], ["Si", 0.8345, 0.6696, 0.0001], ["Si", 0.8329, 0.1693, 0.9995], ["C", 0.167, 0.6674, 0.0144], ["C", 0.3324, 0.0018, 0.015], ["C", 0.1676, 0.1696, 0.0139], ["C", 0.3301, 0.4993, 0.0135], ["C", 0.4991, 0.836, 0.0138], ["C", 0.4989, 0.334, 0.0125], ["C", 0.6654, 0.6701, 0.0123], ["C", 0.8339, 0.0037, 0.0144], ["C", 0.668, 0.1724, 0.0133], ["C", 0.8328, 0.5041, 0.015], ["C", 0.001, 0.8358, 0.0135], ["C", 0.9989, 0.3347, 0.014], ["Si", 0.1672, 0.667, 0.0561], ["Si", 0.3331, 0.0003, 0.0563], ["Si", 0.1672, 0.1676, 0.0559], ["Si", 0.3325, 0.4997, 0.0556], ["Si", 0.4998, 0.8336, 0.0557], ["Si", 0.4998, 0.3331, 0.0554], ["Si", 0.6663, 0.6674, 0.0553], ["Si", 0.8331, 0.0007, 0.056], ["Si", 0.6672, 0.168, 0.0556], ["Si", 0.8329, 0.5005, 0.0564], ["Si", 0.0002, 0.8336, 0.0559], ["Si", 0.9999, 0.3332, 0.056], ["C", 0.1667, 0.5, 0.0699], ["C", 0.3333, 0.8333, 0.0699], ["C", 0.1667, 1.0, 0.0699], ["C", 0.3333, 0.3333, 0.0699], ["C", 0.5, 0.6667, 0.0699], ["C", 0.5, 0.1667, 0.0699], ["C", 0.6667, 0.5, 0.0699], ["C", 0.8333, 0.8333, 0.0699], ["C", 0.6667, 1.0, 0.0699], ["C", 0.8333, 0.3333, 0.0699], ["C", 0.0, 0.6667, 0.0699], ["C", 0.0, 0.1667, 0.0699], ["Si", 0.1667, 0.5, 0.1121], ["Si", 0.3333, 0.8333, 0.1121], ["Si", 0.1667, 1.0, 0.1121], ["Si", 0.3333, 0.3333, 0.1121], ["Si", 0.5, 0.6667, 0.1121], ["Si", 0.5, 0.1667, 0.1121], ["Si", 0.6667, 0.5, 0.1121], ["Si", 0.8333, 0.8333, 0.1121], ["Si", 0.6667, 1.0, 0.1121], ["Si", 0.8333, 0.3333, 0.1121], ["Si", 0.0, 0.6667, 0.1121], ["Si", 0.0, 0.1667, 0.1121], ["C", 0.1667, 0.6667, 0.1261], ["C", 0.3333, 0.0, 0.1261], ["C", 0.1667, 0.1667, 0.1261], ["C", 0.3333, 0.5, 0.1261], ["C", 0.5, 0.8333, 0.1261], ["C", 0.5, 0.3333, 0.1261], ["C", 0.6667, 0.6667, 0.1261], ["C", 0.8333, 0.0, 0.1261], ["C", 0.6667, 0.1667, 0.1261], ["C", 0.8333, 0.5, 0.1261], ["C", 0.0, 0.8333, 0.1261], ["C", 0.0, 0.3333, 0.1261], ["Si", 0.1667, 0.6667, 0.1681], ["Si", 0.3333, 0.0, 0.1681], ["Si", 0.1667, 0.1667, 0.1681], ["Si", 0.3333, 0.5, 0.1681], ["Si", 0.5, 0.8333, 0.1681], ["Si", 0.5, 0.3333, 0.1681], ["Si", 0.6667, 0.6667, 0.1681], ["Si", 0.8333, 0.0, 0.1681], ["Si", 0.6667, 0.1667, 0.1681], ["Si", 0.8333, 0.5, 0.1681], ["Si", 0.0, 0.8333, 0.1681], ["Si", 0.0, 0.3333, 0.1681], ["C", 1.0, 0.5, 0.182], ["C", 0.1667, 0.8333, 0.182], ["C", 0.0, 0.0, 0.182], ["C", 0.1667, 0.3333, 0.182], ["C", 0.3333, 0.6667, 0.182], ["C", 0.3333, 0.1667, 0.182], ["C", 0.5, 0.5, 0.182], ["C", 0.6667, 0.8333, 0.182], ["C", 0.5, 1.0, 0.182], ["C", 0.6667, 0.3333, 0.182], ["C", 0.8333, 0.6667, 0.182], ["C", 0.8333, 0.1667, 0.182], ["Si", 1.0, 0.5, 0.2241], ["Si", 0.1667, 0.8333, 0.2241], ["Si", 0.0, 0.0, 0.2241], ["Si", 0.1667, 0.3333, 0.2241], ["Si", 0.3333, 0.6667, 0.2241], ["Si", 0.3333, 0.1667, 0.2241], ["Si", 0.5, 0.5, 0.2241], ["Si", 0.6667, 0.8333, 0.2241], ["Si", 0.5, 1.0, 0.2241], ["Si", 0.6667, 0.3333, 0.2241], ["Si", 0.8333, 0.6667, 0.2241], ["Si", 0.8333, 0.1667, 0.2241], ["C", 0.1667, 0.6667, 0.2382], ["C", 0.3333, 0.0, 0.2382], ["C", 0.1667, 0.1667, 0.2382], ["C", 0.3333, 0.5, 0.2382], ["C", 0.5, 0.8333, 0.2382], ["C", 0.5, 0.3333, 0.2382], ["C", 0.6667, 0.6667, 0.2382], ["C", 0.8333, 0.0, 0.2382], ["C", 0.6667, 0.1667, 0.2382], ["C", 0.8333, 0.5, 0.2382], ["C", 0.0, 0.8333, 0.2382], ["C", 0.0, 0.3333, 0.2382], ["H", 0.1667, 0.6667, 0.262], ["H", 0.3333, 0.0, 0.262], ["H", 0.1667, 0.1667, 0.262], ["H", 0.3333, 0.5, 0.262], ["H", 0.5, 0.8333, 0.262], ["H", 0.5, 0.3333, 0.262], ["H", 0.6667, 0.6667, 0.262], ["H", 0.8333, 0.0, 0.262], ["H", 0.6667, 0.1667, 0.262], ["H", 0.8333, 0.5, 0.262], ["H", 0.0, 0.8333, 0.262], ["H", 0.0, 0.3333, 0.262], ["O", 0.4748, 0.9232, 0.778], ["O", 0.7278, 0.9125, 0.7468], ["O", 0.2682, 0.2009, 0.7978], ["Ta", 0.7841, 0.2012, 0.8358], ["Be", 0.4364, 0.5368, 0.809], ["Ta", 0.5293, 0.9552, 0.8914], ["O", 0.037, 0.0829, 0.8241], ["O", 0.7538, 0.1991, 0.7593], ["Ta", 0.1422, 0.6173, 0.7354], ["O", 0.0354, 0.4129, 0.7443], ["O", 0.4365, 0.5958, 0.9025], ["O", 0.0577, 0.6547, 0.8574], ["Be", 0.4922, 0.2227, 0.7234], ["Be", 0.1707, 0.6685, 0.6593], ["O", 0.9557, 0.9821, 0.9036], ["O", 0.335, 0.6609, 0.9637], ["O", 0.5177, 0.0161, 0.6467], ["Ta", 0.1992, 0.0304, 0.8307], ["O", 0.4002, 0.2001, 0.8416], ["O", 0.3149, 0.1432, 0.9625], ["O", 0.3632, 0.8293, 0.9184], ["O", 0.7752, 0.5746, 0.8538], ["O", 0.5073, 0.5109, 0.6459], ["O", 0.675, 0.8711, 0.9634], ["Be", 0.3483, 0.2389, 0.6774], ["O", 0.9208, 0.074, 0.7078], ["O", 0.9878, 0.4965, 0.9656], ["Be", 0.0261, 0.8797, 0.8967], ["Be", 0.5408, 0.4949, 0.7203], ["Be", 0.8692, 0.9993, 0.8368], ["O", 0.0221, 0.5173, 0.6463], ["O", 0.0087, 0.0261, 0.6472], ["O", 0.4956, 0.8226, 0.6965], ["Ta", 0.3351, 0.9861, 0.9386], ["O", 0.1412, 0.3164, 0.9621], ["O", 0.8311, 0.1677, 0.9626], ["Be", 0.7301, 0.0135, 0.9472], ["Ta", 0.5403, 0.0132, 0.688], ["Be", 0.9725, 0.4675, 0.6803], ["O", 0.5316, 0.2587, 0.7568], ["O", 0.2884, 0.2812, 0.9134], ["O", 0.0066, 0.0169, 0.9647], ["Ta", 0.452, 0.4573, 0.9226], ["Ta", 0.0865, 0.5213, 0.8384], ["Be", 0.528, 0.4015, 0.7659], ["O", 0.8674, 0.4019, 0.9151], ["O", 0.5052, 0.3435, 0.699], ["O", 0.6576, 0.5308, 0.7462], ["O", 0.8412, 0.6644, 0.9636], ["O", 0.9822, 0.3271, 0.6923], ["O", 0.7675, 0.0277, 0.8094], ["O", 0.9137, 0.8309, 0.7312], ["O", 0.2368, 0.5267, 0.8572], ["Ta", 0.0244, 0.1849, 0.6707], ["Ta", 0.2678, 0.8379, 0.7902], ["O", 0.8532, 0.1018, 0.8611], ["O", 0.2771, 0.447, 0.7923], ["Ta", 0.6925, 0.6526, 0.8309], ["O", 0.6376, 0.8085, 0.6458], ["O", 0.6011, 0.1014, 0.8584], ["O", 0.1667, 0.9809, 0.9186], ["O", 0.2205, 0.817, 0.7496], ["Ta", 0.8075, 0.5276, 0.9328], ["Ta", 0.0131, 0.3785, 0.9348], ["O", 0.3376, 0.5148, 0.694], ["Be", 0.4095, 0.628, 0.8672], ["Ta", 0.6316, 0.8943, 0.7817], ["Ta", 0.6936, 0.4963, 0.6723], ["Be", 0.4977, 0.1245, 0.8342], ["O", 0.6238, 0.6181, 0.6954], ["O", 0.1057, 0.9312, 0.8636], ["O", 0.313, 0.6272, 0.7475], ["O", 0.7833, 0.8358, 0.8448], ["O", 0.3287, 0.6646, 0.6461], ["O", 0.4929, 0.0186, 0.965], ["Ta", 0.1071, 0.1203, 0.9305], ["Ta", 0.8457, 0.6755, 0.7562], ["O", 0.1683, 0.53, 0.9185], ["O", 0.4905, 0.5732, 0.8434], ["O", 0.716, 0.1412, 0.7032], ["O", 0.3443, 0.1807, 0.6472], ["O", 0.9641, 0.5981, 0.7554], ["O", 0.8834, 0.3808, 0.8533], ["Be", 0.8716, 0.0681, 0.895], ["O", 0.0133, 0.1729, 0.7605], ["O", 0.3562, 0.9712, 0.8242], ["O", 0.4733, 0.802, 0.8663], ["O", 0.9969, 0.2137, 0.9131], ["O", 0.6364, 0.2095, 0.8096], ["O", 0.1605, 0.3311, 0.6445], ["O", 0.4302, 0.0737, 0.7081], ["O", 0.482, 0.4954, 0.9631], ["Be", 0.4162, 0.2955, 0.8145], ["O", 0.8138, 0.6478, 0.646], ["O", 0.1823, 0.81, 0.647], ["O", 0.4584, 0.0836, 0.9058], ["O", 0.1279, 0.6209, 0.6944], ["O", 0.8613, 0.1661, 0.646], ["Be", 0.3025, 0.6698, 0.9314], ["O", 0.6886, 0.3746, 0.9628], ["Ta", 0.4858, 0.6626, 0.673], ["Be", 0.8586, 0.9359, 0.7271], ["Be", 0.9187, 0.6356, 0.8717], ["O", 0.5499, 0.7037, 0.7946], ["O", 0.394, 0.4244, 0.7414], ["Be", 0.3344, 0.5084, 0.7599], ["O", 0.1877, 0.8361, 0.9645], ["O", 0.813, 0.7095, 0.7949], ["O", 0.8349, 0.4844, 0.6926], ["O", 0.7064, 0.0081, 0.9117], ["O", 0.6607, 0.3455, 0.6454], ["O", 0.2142, 0.2331, 0.6939], ["O", 0.1798, 0.6475, 0.8036], ["Be", 0.6339, 0.2182, 0.7743], ["Be", 0.2972, 0.3769, 0.7109], ["O", 0.1241, 0.8911, 0.7987], ["Ta", 0.8928, 0.2237, 0.7313], ["Ta", 0.1118, 0.2459, 0.7952], ["O", 0.633, 0.4792, 0.9121], ["O", 0.926, 0.692, 0.9044], ["O", 0.5225, 0.4439, 0.8002], ["O", 0.9973, 0.3188, 0.8143]]}, "structure_after_r2scan": {"lattice_angstrom": [[9.228, 5.328, 0.0], [-9.228, 5.328, 0.0], [0.0, 0.0, 44.934]], "sites_fractional": [["Si", 0.0018, 0.499, 0.6098], ["Si", 0.1704, 0.8293, 0.6119], ["Si", 0.0012, 0.0002, 0.6102], ["Si", 0.1667, 0.3325, 0.6083], ["Si", 0.3321, 0.6654, 0.6087], ["Si", 0.3343, 0.1672, 0.6115], ["Si", 0.5003, 0.4987, 0.6088], ["Si", 0.663, 0.8285, 0.61], ["Si", 0.5016, 0.0011, 0.6098], ["Si", 0.6653, 0.3327, 0.6086], ["Si", 0.832, 0.6646, 0.6094], ["Si", 0.8368, 0.1645, 0.6098], ["C", 0.1665, 0.6643, 0.5952], ["C", 0.3338, 0.9999, 0.5972], ["C", 0.1676, 0.1655, 0.5958], ["C", 0.3343, 0.4996, 0.5956], ["C", 0.4992, 0.8334, 0.596], ["C", 0.4991, 0.3321, 0.5955], ["C", 0.6669, 0.6655, 0.5953], ["C", 0.8317, 0.9955, 0.5964], ["C", 0.6694, 0.1668, 0.5966], ["C", 0.8345, 0.499, 0.596], ["C", 0.002, 0.8325, 0.598], ["C", 0.9997, 0.3326, 0.5954], ["Si", 0.1666, 0.6663, 0.5537], ["Si", 0.333, 0.9997, 0.5546], ["Si", 0.1669, 0.1661, 0.554], ["Si", 0.3334, 0.4998, 0.5536], ["Si", 0.4996, 0.8334, 0.5539], ["Si", 0.4994, 0.3329, 0.5538], ["Si", 0.6668, 0.6666, 0.5537], ["Si", 0.8329, 0.9988, 0.5542], ["Si", 0.6673, 0.1667, 0.554], ["Si", 0.8337, 0.4998, 0.5539], ["Si", 0.0006, 0.8333, 0.5547], ["Si", 0.9997, 0.3333, 0.5537], ["C", 0.1667, 0.5, 0.54], ["C", 0.3333, 0.8333, 0.54], ["C", 0.1667, 1.0, 0.54], ["C", 0.3333, 0.3333, 0.54], ["C", 0.5, 0.6667, 0.54], ["C", 0.5, 0.1667, 0.54], ["C", 0.6667, 0.5, 0.54], ["C", 0.8333, 0.8333, 0.54], ["C", 0.6667, 1.0, 0.54], ["C", 0.8333, 0.3333, 0.54], ["C", 0.0, 0.6667, 0.54], ["C", 0.0, 0.1667, 0.54], ["Si", 0.1667, 0.5, 0.4978], ["Si", 0.3333, 0.8333, 0.4978], ["Si", 0.1667, 1.0, 0.4978], ["Si", 0.3333, 0.3333, 0.4978], ["Si", 0.5, 0.6667, 0.4978], ["Si", 0.5, 0.1667, 0.4978], ["Si", 0.6667, 0.5, 0.4978], ["Si", 0.8333, 0.8333, 0.4978], ["Si", 0.6667, 1.0, 0.4978], ["Si", 0.8333, 0.3333, 0.4978], ["Si", 0.0, 0.6667, 0.4978], ["Si", 0.0, 0.1667, 0.4978], ["C", 0.1667, 0.6667, 0.4838], ["C", 0.3333, 0.0, 0.4838], ["C", 0.1667, 0.1667, 0.4838], ["C", 0.3333, 0.5, 0.4838], ["C", 0.5, 0.8333, 0.4838], ["C", 0.5, 0.3333, 0.4838], ["C", 0.6667, 0.6667, 0.4838], ["C", 0.8333, 0.0, 0.4838], ["C", 0.6667, 0.1667, 0.4838], ["C", 0.8333, 0.5, 0.4838], ["C", 0.0, 0.8333, 0.4838], ["C", 0.0, 0.3333, 0.4838], ["Si", 0.1667, 0.6667, 0.4418], ["Si", 0.3333, 0.0, 0.4418], ["Si", 0.1667, 0.1667, 0.4418], ["Si", 0.3333, 0.5, 0.4418], ["Si", 0.5, 0.8333, 0.4418], ["Si", 0.5, 0.3333, 0.4418], ["Si", 0.6667, 0.6667, 0.4418], ["Si", 0.8333, 0.0, 0.4418], ["Si", 0.6667, 0.1667, 0.4418], ["Si", 0.8333, 0.5, 0.4418], ["Si", 0.0, 0.8333, 0.4418], ["Si", 0.0, 0.3333, 0.4418], ["C", 1.0, 0.5, 0.4279], ["C", 0.1667, 0.8333, 0.4279], ["C", 0.0, 0.0, 0.4279], ["C", 0.1667, 0.3333, 0.4279], ["C", 0.3333, 0.6667, 0.4279], ["C", 0.3333, 0.1667, 0.4279], ["C", 0.5, 0.5, 0.4279], ["C", 0.6667, 0.8333, 0.4279], ["C", 0.5, 1.0, 0.4279], ["C", 0.6667, 0.3333, 0.4279], ["C", 0.8333, 0.6667, 0.4279], ["C", 0.8333, 0.1667, 0.4279], ["Si", 1.0, 0.5, 0.3857], ["Si", 0.1667, 0.8333, 0.3857], ["Si", 0.0, 0.0, 0.3857], ["Si", 0.1667, 0.3333, 0.3857], ["Si", 0.3333, 0.6667, 0.3857], ["Si", 0.3333, 0.1667, 0.3857], ["Si", 0.5, 0.5, 0.3857], ["Si", 0.6667, 0.8333, 0.3857], ["Si", 0.5, 1.0, 0.3857], ["Si", 0.6667, 0.3333, 0.3857], ["Si", 0.8333, 0.6667, 0.3857], ["Si", 0.8333, 0.1667, 0.3857], ["C", 0.1667, 0.6667, 0.3717], ["C", 0.3333, 0.0, 0.3717], ["C", 0.1667, 0.1667, 0.3717], ["C", 0.3333, 0.5, 0.3717], ["C", 0.5, 0.8333, 0.3717], ["C", 0.5, 0.3333, 0.3717], ["C", 0.6667, 0.6667, 0.3717], ["C", 0.8333, 0.0, 0.3717], ["C", 0.6667, 0.1667, 0.3717], ["C", 0.8333, 0.5, 0.3717], ["C", 0.0, 0.8333, 0.3717], ["C", 0.0, 0.3333, 0.3717], ["H", 0.1667, 0.6667, 0.3479], ["H", 0.3333, 0.0, 0.3479], ["H", 0.1667, 0.1667, 0.3479], ["H", 0.3333, 0.5, 0.3479], ["H", 0.5, 0.8333, 0.3479], ["H", 0.5, 0.3333, 0.3479], ["H", 0.6667, 0.6667, 0.3479], ["H", 0.8333, 0.0, 0.3479], ["H", 0.6667, 0.1667, 0.3479], ["H", 0.8333, 0.5, 0.3479], ["H", 0.0, 0.8333, 0.3479], ["H", 0.0, 0.3333, 0.3479], ["Si", 0.9979, 0.5012, 0.002], ["Si", 0.1687, 0.8316, 0.0005], ["Si", 0.9995, 0.0017, 0.0012], ["Si", 0.1625, 0.3313, 0.9995], ["Si", 0.3329, 0.6663, 0.9994], ["Si", 0.3305, 0.163, 0.9998], ["Si", 0.4959, 0.4998, 0.0], ["Si", 0.6666, 0.8397, 0.9988], ["Si", 0.4993, 0.0027, 0.0013], ["Si", 0.6693, 0.3393, 0.9991], ["Si", 0.8339, 0.6677, 0.0], ["Si", 0.8322, 0.1674, 0.9997], ["C", 0.1663, 0.6657, 0.0144], ["C", 0.3321, 0.0002, 0.0149], ["C", 0.1673, 0.1681, 0.0138], ["C", 0.3302, 0.498, 0.0137], ["C", 0.4988, 0.8346, 0.0139], ["C", 0.4985, 0.3328, 0.0126], ["C", 0.6652, 0.6686, 0.0122], ["C", 0.8338, 0.0022, 0.0144], ["C", 0.6674, 0.1705, 0.0134], ["C", 0.8327, 0.5024, 0.015], ["C", 0.0008, 0.8343, 0.0133], ["C", 0.9985, 0.3334, 0.014], ["Si", 0.1669, 0.6667, 0.0562], ["Si", 0.3329, 0.9999, 0.0564], ["Si", 0.1671, 0.1673, 0.056], ["Si", 0.3324, 0.4992, 0.0558], ["Si", 0.4997, 0.8334, 0.0558], ["Si", 0.4996, 0.3328, 0.0555], ["Si", 0.6662, 0.6672, 0.0553], ["Si", 0.8332, 0.0004, 0.056], ["Si", 0.6671, 0.1676, 0.0557], ["Si", 0.8329, 0.5003, 0.0564], ["Si", 0.0001, 0.8332, 0.0558], ["Si", 0.9997, 0.3329, 0.056], ["C", 0.1667, 0.5, 0.0699], ["C", 0.3333, 0.8333, 0.0699], ["C", 0.1667, 1.0, 0.0699], ["C", 0.3333, 0.3333, 0.0699], ["C", 0.5, 0.6667, 0.0699], ["C", 0.5, 0.1667, 0.0699], ["C", 0.6667, 0.5, 0.0699], ["C", 0.8333, 0.8333, 0.0699], ["C", 0.6667, 1.0, 0.0699], ["C", 0.8333, 0.3333, 0.0699], ["C", 0.0, 0.6667, 0.0699], ["C", 0.0, 0.1667, 0.0699], ["Si", 0.1667, 0.5, 0.1121], ["Si", 0.3333, 0.8333, 0.1121], ["Si", 0.1667, 1.0, 0.1121], ["Si", 0.3333, 0.3333, 0.1121], ["Si", 0.5, 0.6667, 0.1121], ["Si", 0.5, 0.1667, 0.1121], ["Si", 0.6667, 0.5, 0.1121], ["Si", 0.8333, 0.8333, 0.1121], ["Si", 0.6667, 1.0, 0.1121], ["Si", 0.8333, 0.3333, 0.1121], ["Si", 0.0, 0.6667, 0.1121], ["Si", 0.0, 0.1667, 0.1121], ["C", 0.1667, 0.6667, 0.1261], ["C", 0.3333, 0.0, 0.1261], ["C", 0.1667, 0.1667, 0.1261], ["C", 0.3333, 0.5, 0.1261], ["C", 0.5, 0.8333, 0.1261], ["C", 0.5, 0.3333, 0.1261], ["C", 0.6667, 0.6667, 0.1261], ["C", 0.8333, 0.0, 0.1261], ["C", 0.6667, 0.1667, 0.1261], ["C", 0.8333, 0.5, 0.1261], ["C", 0.0, 0.8333, 0.1261], ["C", 0.0, 0.3333, 0.1261], ["Si", 0.1667, 0.6667, 0.1681], ["Si", 0.3333, 0.0, 0.1681], ["Si", 0.1667, 0.1667, 0.1681], ["Si", 0.3333, 0.5, 0.1681], ["Si", 0.5, 0.8333, 0.1681], ["Si", 0.5, 0.3333, 0.1681], ["Si", 0.6667, 0.6667, 0.1681], ["Si", 0.8333, 0.0, 0.1681], ["Si", 0.6667, 0.1667, 0.1681], ["Si", 0.8333, 0.5, 0.1681], ["Si", 0.0, 0.8333, 0.1681], ["Si", 0.0, 0.3333, 0.1681], ["C", 1.0, 0.5, 0.182], ["C", 0.1667, 0.8333, 0.182], ["C", 0.0, 0.0, 0.182], ["C", 0.1667, 0.3333, 0.182], ["C", 0.3333, 0.6667, 0.182], ["C", 0.3333, 0.1667, 0.182], ["C", 0.5, 0.5, 0.182], ["C", 0.6667, 0.8333, 0.182], ["C", 0.5, 1.0, 0.182], ["C", 0.6667, 0.3333, 0.182], ["C", 0.8333, 0.6667, 0.182], ["C", 0.8333, 0.1667, 0.182], ["Si", 1.0, 0.5, 0.2241], ["Si", 0.1667, 0.8333, 0.2241], ["Si", 0.0, 0.0, 0.2241], ["Si", 0.1667, 0.3333, 0.2241], ["Si", 0.3333, 0.6667, 0.2241], ["Si", 0.3333, 0.1667, 0.2241], ["Si", 0.5, 0.5, 0.2241], ["Si", 0.6667, 0.8333, 0.2241], ["Si", 0.5, 1.0, 0.2241], ["Si", 0.6667, 0.3333, 0.2241], ["Si", 0.8333, 0.6667, 0.2241], ["Si", 0.8333, 0.1667, 0.2241], ["C", 0.1667, 0.6667, 0.2382], ["C", 0.3333, 0.0, 0.2382], ["C", 0.1667, 0.1667, 0.2382], ["C", 0.3333, 0.5, 0.2382], ["C", 0.5, 0.8333, 0.2382], ["C", 0.5, 0.3333, 0.2382], ["C", 0.6667, 0.6667, 0.2382], ["C", 0.8333, 0.0, 0.2382], ["C", 0.6667, 0.1667, 0.2382], ["C", 0.8333, 0.5, 0.2382], ["C", 0.0, 0.8333, 0.2382], ["C", 0.0, 0.3333, 0.2382], ["H", 0.1667, 0.6667, 0.262], ["H", 0.3333, 0.0, 0.262], ["H", 0.1667, 0.1667, 0.262], ["H", 0.3333, 0.5, 0.262], ["H", 0.5, 0.8333, 0.262], ["H", 0.5, 0.3333, 0.262], ["H", 0.6667, 0.6667, 0.262], ["H", 0.8333, 0.0, 0.262], ["H", 0.6667, 0.1667, 0.262], ["H", 0.8333, 0.5, 0.262], ["H", 0.0, 0.8333, 0.262], ["H", 0.0, 0.3333, 0.262], ["O", 0.4737, 0.9145, 0.778], ["O", 0.7281, 0.9116, 0.7468], ["O", 0.2667, 0.1923, 0.7981], ["Ta", 0.7808, 0.1913, 0.8357], ["Be", 0.4368, 0.5276, 0.8086], ["Ta", 0.5262, 0.9461, 0.8917], ["O", 0.035, 0.0757, 0.824], ["O", 0.7585, 0.2032, 0.759], ["Ta", 0.1437, 0.6075, 0.735], ["O", 0.0474, 0.4034, 0.7443], ["O", 0.4399, 0.5868, 0.9015], ["O", 0.0562, 0.6436, 0.8581], ["Be", 0.4885, 0.213, 0.723], ["Be", 0.1675, 0.6638, 0.6589], ["O", 0.9519, 0.9743, 0.9034], ["O", 0.3324, 0.6569, 0.9642], ["O", 0.5174, 0.0119, 0.6465], ["Ta", 0.1977, 0.022, 0.8308], ["O", 0.4, 0.1911, 0.8415], ["O", 0.3163, 0.1404, 0.9626], ["O", 0.3621, 0.8234, 0.9188], ["O", 0.7749, 0.5647, 0.8545], ["O", 0.5042, 0.5065, 0.6457], ["O", 0.6748, 0.869, 0.9635], ["Be", 0.3451, 0.233, 0.6775], ["O", 0.9211, 0.0668, 0.7076], ["O", 0.9859, 0.4925, 0.9654], ["Be", 0.023, 0.8726, 0.897], ["Be", 0.5369, 0.485, 0.7198], ["Be", 0.8666, 0.9907, 0.8363], ["O", 0.02, 0.513, 0.6463], ["O", 0.0063, 0.0208, 0.647], ["O", 0.4922, 0.8149, 0.6965], ["Ta", 0.3348, 0.985, 0.9392], ["O", 0.1391, 0.3139, 0.9623], ["O", 0.831, 0.1657, 0.9627], ["Be", 0.73, 0.0112, 0.9475], ["Ta", 0.5381, 0.0055, 0.6876], ["Be", 0.9695, 0.4624, 0.6801], ["O", 0.5253, 0.2463, 0.7567], ["O", 0.2867, 0.2741, 0.9137], ["O", 0.0057, 0.0138, 0.9647], ["Ta", 0.4516, 0.4503, 0.9229], ["Ta", 0.0856, 0.5119, 0.8386], ["Be", 0.523, 0.39, 0.7655], ["O", 0.8659, 0.3954, 0.9151], ["O", 0.5013, 0.3352, 0.699], ["O", 0.6531, 0.517, 0.7456], ["O", 0.8397, 0.6598, 0.9635], ["O", 0.9766, 0.3208, 0.6925], ["O", 0.7637, 0.0179, 0.8092], ["O", 0.9075, 0.82, 0.7323], ["O", 0.2374, 0.5193, 0.8571], ["Ta", 0.021, 0.1781, 0.6698], ["Ta", 0.2646, 0.8279, 0.79], ["O", 0.8491, 0.0903, 0.861], ["O", 0.2773, 0.4395, 0.7925], ["Ta", 0.6922, 0.6395, 0.8307], ["O", 0.6355, 0.8042, 0.646], ["O", 0.5983, 0.0915, 0.8582], ["O", 0.1638, 0.9749, 0.9187], ["O", 0.2149, 0.806, 0.7496], ["Ta", 0.8057, 0.5197, 0.9335], ["Ta", 0.0123, 0.3733, 0.9353], ["O", 0.3333, 0.5099, 0.6942], ["Be", 0.4102, 0.6197, 0.8671], ["Ta", 0.6284, 0.8835, 0.7815], ["Ta", 0.6923, 0.4928, 0.6719], ["Be", 0.496, 0.1143, 0.8339], ["O", 0.6196, 0.6114, 0.6956], ["O", 0.1028, 0.9217, 0.8636], ["O", 0.3174, 0.6266, 0.7487], ["O", 0.784, 0.8255, 0.8428], ["O", 0.3262, 0.6587, 0.646], ["O", 0.4935, 0.0172, 0.9649], ["Ta", 0.1044, 0.1144, 0.9304], ["Ta", 0.8424, 0.6588, 0.7554], ["O", 0.1677, 0.5255, 0.9189], ["O", 0.4899, 0.565, 0.8427], ["O", 0.7138, 0.13, 0.7035], ["O", 0.3417, 0.1766, 0.6471], ["O", 0.9607, 0.5806, 0.7538], ["O", 0.881, 0.3703, 0.8532], ["Be", 0.8691, 0.0607, 0.8952], ["O", 0.0083, 0.1591, 0.7608], ["O", 0.3545, 0.9619, 0.8239], ["O", 0.473, 0.794, 0.8664], ["O", 0.9937, 0.2073, 0.913], ["O", 0.6328, 0.1996, 0.8092], ["O", 0.1575, 0.326, 0.6446], ["O", 0.4269, 0.0645, 0.7077], ["O", 0.4807, 0.4921, 0.9631], ["Be", 0.4152, 0.2852, 0.8144], ["O", 0.8119, 0.6442, 0.6461], ["O", 0.1803, 0.806, 0.6471], ["O", 0.4528, 0.0737, 0.9052], ["O", 0.1273, 0.6149, 0.6942], ["O", 0.8598, 0.163, 0.6459], ["Be", 0.2957, 0.667, 0.9327], ["O", 0.6867, 0.3681, 0.963], ["Ta", 0.4818, 0.6557, 0.6725], ["Be", 0.8582, 0.9296, 0.7274], ["Be", 0.9183, 0.6273, 0.8725], ["O", 0.5512, 0.6926, 0.7936], ["O", 0.3908, 0.4177, 0.7413], ["Be", 0.3337, 0.5031, 0.7601], ["O", 0.188, 0.832, 0.9643], ["O", 0.811, 0.6837, 0.7947], ["O", 0.8329, 0.4806, 0.6927], ["O", 0.7044, 0.0029, 0.9119], ["O", 0.66, 0.3431, 0.6452], ["O", 0.2116, 0.2279, 0.694], ["O", 0.1747, 0.6376, 0.8037], ["Be", 0.6319, 0.2111, 0.774], ["Be", 0.2916, 0.3711, 0.711], ["O", 0.1226, 0.8822, 0.7989], ["Ta", 0.8933, 0.2162, 0.731], ["Ta", 0.11, 0.2375, 0.7949], ["O", 0.6315, 0.4692, 0.9124], ["O", 0.9253, 0.6875, 0.9046], ["O", 0.5211, 0.433, 0.7999], ["O", 0.996, 0.3095, 0.8143]]}, "definitions": "The barrier for holes is the channel's valence edge less the insulator's, and that for electrons is the insulator's conduction edge less the channel's. By our own rule, the glass's valence edge passes over one filled level for every 20 anions, which in oxides usually puts it 0.2 to 0.7 eV under the highest, and with nitrogen can put it further. Its conduction edge passes over up to as many empty levels that are spread over fewer than ten atoms.", "run_times": ["r²SCAN and HSE06 on the channel's crystal (8 atoms): 8 s on 16 vCPUs (Intel Xeon).", "melt, quench and vibrations of the glass with PET-MAD, 6 runs (110 atoms): 1,181 to 3,179 s each on 4 vCPUs (AMD EPYC, Intel Xeon).", "r²SCAN relaxation of the glass in the DFT code, 6 runs (110 atoms): 138 to 606 s each on 16 vCPUs (AMD EPYC, Intel Xeon).", "levels of the glass in the DFT code, once with HSE06 and twice with dielectric-dependent PBE0, 6 runs (110 atoms): 315 to 373 s each on 16 vCPUs (AMD EPYC, Intel Xeon).", "melt and quench of the insulator on the channel with PET-MAD, 10 runs (290 atoms): 1,152 to 1,842 s each on 16 vCPUs (AMD EPYC, Intel Xeon).", "r²SCAN relaxation of the stack in the DFT code, 10 runs (386 atoms): 238 to 728 s each on 16 vCPUs (Intel Xeon)."]}